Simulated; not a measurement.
{"formula": "RbK3(SO4)2", "space_group": "P-3m1", "property": "band gap", "method": {"name": "HSE06, without phonons or spin–orbit coupling, but for the values that name the coupling", "program": "dft"}, "structure": {"cell": {"a": 5.783, "c": 8.406}, "sites": [["Rb", "1a", 0, 0, 0], ["K", "1b", 0, 0, 0.5], ["K", "2d", "1/3", "2/3", 0.2298], ["S", "2d", "1/3", "2/3", 0.7041], ["O", "2d", "1/3", "2/3", 0.5294], ["O", "6i", 0.1936, 0.8064, 0.765]], "relaxed_in": "r²SCAN", "starting_structure": "a calculated one, made by putting other elements into a structure from the Materials Project or the Crystallography Open Database and relaxing it with the learned potential PET-OMat"}, "values": {"band_gap_eV": 6.2, "gap_type": "direct", "valence_top_at": "Γ", "conduction_bottom_at": "Γ", "least_direct_gap_eV": 6.2, "band_gap_with_spin_orbit_eV": 6.19}, "ground_state": {"method": "r²SCAN", "program": "dft", "energy_above_hull_meV_per_atom": 49, "band_gap_eV": 5.14, "magnetic_order": "none"}, "notes_on_the_results": {"notes": ["The gap with spin–orbit coupling is HSE06's, less the 0.01 eV that the coupling takes from the gap in r²SCAN on this structure."], "on_the_method": {"known_error": "In our tests on 19 crystals other than halides to which it gave over 6 eV, HSE06 missed the measured gap, mostly an edge of absorption, by 0.65 eV on average, and was usually too narrow."}}, "run_times": {"this_property": ["HSE06 single point with band energies (14 atoms, 36 k-points, bands at 3 k-points): 30 s on 16 vCPUs (Intel Xeon).", "r²SCAN+SOC single point with band energies (14 atoms, 48 k-points, with a search for the band edges over many further k-points): 8 s on 16 vCPUs (Intel Xeon).", "Together these used 10 vCPU-minutes.", "Of these, the runs added for a study of the band edges with spin–orbit coupling (methods run: r²SCAN+SOC) used 2.1 vCPU-minutes.", "A calculation may also rest on runs that weren't added for it."]}}